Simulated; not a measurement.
{"formula": "ZnSe2O5", "space_group": "Pbcn", "property": "surface energy and band edges", "of": {"face": "(0 1 0)", "termination": "ZnO3, with 2 Se at 0.93 Å beneath it as cut"}, "method": {"name": "r²SCAN on a slab, with HSE06 for the band edges that are marked so", "program": "dft", "known_error": "In our tests on ten faces, ionisation energies were on average 0.4 eV off in HSE06 and 0.8 in r²SCAN, and up to 1.1 and 1.7 too low (MgO), and seven faces' affinities 0.3 and 0.4 eV off on average, and up to 0.9 and 1.2; the surface energy is untested."}, "notes": ["The band edges are the crystal's own, and leave out the face's states in the gap.", "The cut breaks 9.7 Zn–O (2.11 Å) bonds per nm², for the two new faces together.", "The slab is bare and stoichiometric. A learned potential (PET-OMat) chose its cut and starting positions, from which r²SCAN relaxed it, with its middle held. A reconstruction may have been missed.", "The remaining notes are on the crystal's structure and ground state.", "The gap in r²SCAN is typically 20 to 30% too narrow, by our tests."], "values": {"surface_energy_J_per_m2": 0.47, "ionisation_energy_eV": 7.29, "electron_affinity_eV": 3.78, "ionisation_energy_hse06_eV": 7.86, "electron_affinity_hse06_eV": 3.45, "gap_at_face_eV": 3.34, "filled_surface_states_above_valence_top_eV": 0.18, "tensile_surface_stress_averaged_over_directions_N_per_m": 0.8, "outer_atoms_move_out_from_slab_middle_A": {"O": 0.1, "Zn": -0.3}}, "structure": {"cell": {"a": 6.801, "b": 10.436, "c": 6.055}, "sites": [["Zn", "4c", 0, 0.0597, 0.25], ["Se", "8d", 0.1319, 0.3453, 0.0296], ["O", "4c", 0, 0.4309, 0.25], ["O", "8d", 0.1579, 0.0668, 0.5448], ["O", "8d", 0.1951, 0.2097, 0.1569]], "relaxed_in": "r²SCAN", "starting_structure": "a calculated one from the Materials Project", "slab": {"atoms": 64, "thickness_A": 20.9, "surface_cell": {"a": 6.05, "b": 6.8, "gamma": 90.0}}}, "ground_state": {"method": "r²SCAN", "program": "dft", "energy_above_hull_meV_per_atom": 0, "magnetic_order": "none"}, "run_times": {"this_property": ["The learned potential PET-OMat, first guess at the structure, which DFT may not use (32 atoms): 10 s on 4 vCPUs (AMD EPYC).", "The learned potential PET-OMat, screening and relaxations of candidate slabs, 3 runs (at most 128 atoms): from 79 s (1 face) to 13 min (12 faces) on 16 vCPUs, summing to 19 min.", "r²SCAN relaxation in a fixed cell, 6 runs (cell with vacuum): from 13 s (32 atoms, 9 k-points, 6 steps) to 44 s (96 atoms, 6 k-points, 7 steps) on 16 vCPUs (AMD EPYC), summing to 3.0 min.", "r²SCAN single point, 6 runs (cell with vacuum): from 11 s (64 atoms, 4 k-points) to 44 s (96 atoms, 8 k-points) on 16 vCPUs, summing to 2.5 min.", "r²SCAN single point, 6 runs: from 17 s (32 atoms, 4 k-points, cell with vacuum) to 30 s (64 atoms, 2 k-points, cell with vacuum) on 4 vCPUs (AMD EPYC), summing to 2.3 min.", "r²SCAN single point with band energies, 3 runs (cell with vacuum): from 45 s (96 atoms, 6 k-points, bands at 14 k-points) to 76 s (96 atoms, 8 k-points, bands at 14 k-points) on 16 vCPUs (AMD EPYC), summing to 2.8 min.", "r²SCAN single point with band energies, 2 runs (32 atoms, 18 k-points, bands at 1 k-point): 14 to 15 s each on 4 vCPUs (AMD EPYC).", "HSE06 single point with band energies (32 atoms, 18 k-points, bands at 1 k-point): 40 s on 16 vCPUs (AMD EPYC).", "HSE06 single point, 3 runs (cell with vacuum): from 21 s (32 atoms, 4 k-points) to 78 s (64 atoms, 4 k-points) on 16 vCPUs, summing to 2.4 min.", "Together these used 8.3 vCPU-hours.", "These runs were for 3 cuts of its faces together."]}}